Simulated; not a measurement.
{"formula": "Y3ScC2", "space_group": "C2/m", "property": "one free layer's structure and bands, and the energy to peel it off the crystal", "method": {"name": "r²SCAN+rVV10", "program": "dft", "known_error": "Layers with moments or a Hubbard U are all but untested against measurement, and in our tests of r²SCAN+rVV10 on others its exfoliation energies lay within the wide scatter of measurements for three crystals and 35% under the one measurement for a fourth, and of gapless layers only graphene has been compared, whose work function it put 0.3 eV too low."}, "notes": ["The layer's values leave out spin–orbit coupling.", "The free layer keeps the order of spins that it has within the crystal, and no other was tried.", "r²SCAN can give a metal moments that the real one lacks, so the layer's may be false, and so may the bands that it has with them.", "The layer was relaxed with about 14 Å of vacuum between its images, keeping its symmetry, and wasn't tested for distortions or unstable vibrations. Its cell is converged to about 0.3% by its stress, with any steps made between relaxations in fixed cells.", "The space group and the ground state are the bulk crystal's, as are the sizes of the errors in the later notes, though their warnings about the method hold for the layer too.", "The remaining notes are on the crystal's structure and ground state.", "r²SCAN+rVV10 can give a metal moments that are too large, or that the real one lacks, and can choose the wrong order."], "caution": "Some of these results are doubtful; see the notes after them.", "values": {"exfoliation_energy_meV_per_Å2": 116.6, "exfoliation_energy_meV_per_atom": 422, "layer_band_gap_eV": 0.0, "layer_states_at_fermi_level_per_eV_per_atom": 0.46, "layer_work_function_eV": 3.77, "layer_magnetic_order": "ferromagnetic", "layer_net_moment_μB_per_formula_unit": 1.7, "layer_thickness_between_outermost_nuclei_Å": 3.03, "layer_strain_when_freed_percent": {"least": -1.1, "greatest": -0.6}, "layer_spacing_in_the_crystal_Å": 5.99, "shortest_contact_between_layers_Å": 3.88}, "structure": {"free_layer": {"layer_group_in_its_standard_setting": "p2_1/m11", "cell": {"a": 3.524, "b": 12.116, "gamma": 90.0}, "columns": ["element", "x", "y", "height_Å", "moment_within_its_sphere_μB"], "atoms": [["Y", 0.75, 0.794, -1.516, 0.03], ["Y", 0.25, 0.5331, -1.388, 0.18], ["Y", 0.25, 0.05, -1.326, -0.02], ["Y", 0.75, 0.95, 1.326, -0.02], ["Y", 0.75, 0.4669, 1.388, 0.18], ["Y", 0.25, 0.206, 1.516, 0.03], ["Sc", 0.75, 0.29, -0.981, 0.15], ["Sc", 0.25, 0.7099, 0.981, 0.15], ["C", 0.25, 0.8737, -0.084, -0.01], ["C", 0.75, 0.6294, -0.05, -0.02], ["C", 0.25, 0.3706, 0.05, -0.02], ["C", 0.75, 0.1263, 0.084, -0.01]], "relaxed_in": "r²SCAN+rVV10"}, "bulk_crystal": {"cell": {"a": 15.675, "b": 3.544, "c": 12.248, "beta": 130.19}, "sites": [["Y", "4i", 0.1351, 0, 0.4512], ["Y", "4i", 0.1379, 0, 0.9465], ["Y", "4i", 0.3624, 0, 0.8006], ["Sc", "4i", 0.3486, 0, 0.2911], ["C", "4i", 0.2452, 0, 0.8671], ["C", "4i", 0.2522, 0, 0.3744]], "relaxed_in": "r²SCAN+rVV10", "starting_structure": "a calculated one from the Alexandria database"}}, "ground_state": {"method": "r²SCAN+rVV10", "program": "dft", "energy_above_hull_meV_per_atom": 23, "magnetic_order": "ferromagnetic", "kind_of_order_is_decided_in_this_method": false}, "notes_on_the_results": {"notes": ["The shortest contact between the crystal's layers is Y–Y, which may be partly a chemical bond, unlike those in the van der Waals crystals of our tests."]}, "run_times": {"this_property": ["r²SCAN+rVV10 single point, 11 runs (12 atoms, spin-polarised): from 23 s (80 k-points, cell with vacuum) to 3.7 min (880 k-points) on 16 vCPUs (AMD EPYC), summing to 23 min.", "r²SCAN+rVV10 relaxation in a fixed cell, 4 runs (12 atoms, 80 k-points, spin-polarised, cell with vacuum): from 33 s (5 steps) to 36 s (4 steps) on 16 vCPUs (AMD EPYC), summing to 2.3 min.", "r²SCAN+rVV10 single point with band energies (12 atoms, 80 k-points, bands at 107 k-points, spin-polarised, cell with vacuum): 53 s on 16 vCPUs (AMD EPYC).", "Together these used 7.1 vCPU-hours."]}}